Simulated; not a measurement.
{"formula": "RbK3In2Cl6", "space_group": "C2/m", "property": "band gap", "method": {"name": "HSE06, without phonons or spin–orbit coupling, but for the values that name the coupling", "program": "dft"}, "notes": ["HSE06's band edges were sought on its k-mesh, at points where the ground state's bands lie at or near their edges, and where its own levels pointed to a narrower gap. So a place that symmetry doesn't fix is usually taken from those bands, and is only rough.", "Coordinates of k are in the reciprocal axes of the conventional cell."], "values": {"band_gap_eV": 4.21, "gap_type": "indirect", "valence_top_at": "near k = (0.56, 0.4, 0.38)", "conduction_bottom_at": "zone-boundary point k = (1, 0, −0.5)", "least_direct_gap_eV": 4.24, "least_direct_gap_at": "zone-boundary point k = (1, 0, −0.5)", "band_gap_with_spin_orbit_eV": 4.19}, "structure": {"cell": {"a": 19.558, "b": 4.447, "c": 8.99, "beta": 104.33}, "sites": [["Rb", "2a", 0, 0, 0], ["K", "2c", 0, 0, 0.5], ["K", "4i", 0.333, 0, 0.1674], ["In", "4i", 0.3324, 0, 0.6652], ["Cl", "4i", 0.1654, 0, 0.5886], ["Cl", "4i", 0.1703, 0, 0.0796], ["Cl", "4i", 0.498, 0, 0.2594]], "relaxed_in": "r²SCAN+rVV10", "starting_structure": "a calculated one from the Alexandria database"}, "ground_state": {"method": "r²SCAN+rVV10", "program": "dft", "energy_above_hull_meV_per_atom": 64, "band_gap_eV": 3.63, "magnetic_order": "none"}, "notes_on_the_results": {"notes": ["The gap with spin–orbit coupling is HSE06's, less the 0.02 eV that the coupling takes from the gap in r²SCAN on this structure."], "on_the_method": {"known_error": "In our tests on ten ionic halides to which it gave 4 to 6 eV, HSE06 was 1.1 to 2.6 eV narrower than the measured band gap."}}, "run_times": {"this_property": ["HSE06 single point with band energies (12 atoms, 15 k-points, bands at 8 k-points): 21 s on 16 vCPUs (Intel Xeon).", "r²SCAN single point, 2 runs (12 atoms): 13 s (24 k-points) and 28 s (120 k-points) on 4 vCPUs (Intel Xeon).", "r²SCAN single point with band energies (12 atoms, 24 k-points, bands at 66 k-points): 12 s on 16 vCPUs (Intel Xeon).", "r²SCAN single point with band energies (12 atoms, 24 k-points, bands at 29 k-points): 19 s on 4 vCPUs (Intel Xeon).", "r²SCAN+SOC single point with band energies (12 atoms, 24 k-points, with a search for the band edges over many further k-points): 22 s on 16 vCPUs (Intel Xeon).", "Together these used 19 vCPU-minutes.", "Of these, the runs added for a study of the band edges with spin–orbit coupling (methods run: r²SCAN, r²SCAN+SOC) used 13 vCPU-minutes.", "A calculation may also rest on runs that weren't added for it."]}}